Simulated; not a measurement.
{"formula": "Nb4Cr2Si5", "space_group": "Ibam", "property": "a calculation that gave no result", "of": {"calculation": "a search for hops in a learned potential", "settings": {"ion": "Si", "by": "vacancy"}}, "method": {"name": "a search for hops in a learned potential, for the crystal as relaxed in r²SCAN", "program": "UPET 0.3.1, and the DFT code"}, "notes": ["The remaining notes are on the crystal's structure and ground state.", "r²SCAN puts the magnetic metals Cr, Fe and Co too low in energy beside many of their compounds, so one that has been made can seem unstable, most of all where that element is among its competing phases.", "r²SCAN can give a metal moments that are too large, or that the real one lacks, and can choose the wrong order."], "structure": {"cell": {"a": 7.912, "b": 16.273, "c": 4.953}, "sites": [["Nb", "8j", 0.1152, 0.1423, 0], ["Nb", "8j", 0.2446, 0.4357, 0], ["Cr", "8g", 0, 0.3065, 0.25], ["Si", "4a", 0, 0, 0.25], ["Si", "8j", 0.0808, 0.5678, 0], ["Si", "8j", 0.2075, 0.7817, 0]], "relaxed_in": "r²SCAN", "starting_structure": "a calculated one from the Materials Project"}, "ground_state": {"method": "r²SCAN", "program": "dft", "energy_above_hull_meV_per_atom": 21, "magnetic_order": "antiferromagnetic"}, "notes_on_the_results": {"notes": ["No barrier is given for Si by vacancies, since the lowest path that was found between Si's own sites needs a hop of 2.79 Å, while Cr's lie 2.47 Å from them, so that a cycle of jumps through those, which isn't tried, may be lower. So DFT had no sound path to calculate. The search ran in the learned potential PET-OMat, in a supercell of 88 atoms that repeats every 9.3 Å, with the crystal's lattice held. The vacancy and its saddles were then relaxed again in a cell of 264 atoms (15.8 Å), whose energies are given. The vacancy is lowest at Si2. It is 0.21 eV higher at Si1 and 0.78 eV higher at Si3. Energies are counted from the vacancy's lowest form. The vacancy's lowest hops are one from Si2 to Si2, of 2.79 Å in the ac plane, with its saddle at 1.28 eV; one from Si1 to Si1, of 2.48 Å along c, at 1.46 eV; one from Si3 to Si3, of 2.77 Å, at 1.78 eV; one from Si2 to Si2, of 2.55 Å in the ab plane, at 2.46 eV; one from Si2 to Si2, of 3.32 Å in the bc plane, at 2.74 eV. Of 17 candidate hops, 10 were followed to a saddle. The search dropped 6 of the 17 beforehand, for lying over about 5 eV halfway or for sliding to another resting place. As the potential relaxes them, without DFT, the hops that it followed to a saddle cross the crystal along c at 1.28 eV, which fails a check and may be far off. That figure doesn't count as a value. Every barrier, place, length and energy here, but the perfect crystal's, comes from structures that the learned potential relaxed and DFT didn't. Within one search, any second potential only recalculates the energies, with no atom moved, and its figures aren't given here."]}, "run_times": {"this_calculation": ["The learned potential PET-OMat, relaxations and nudged elastic bands for a vacancy's hops, then single points of the smaller cell in MACE-MPA-0 (87 atoms, at least 10 paths, minima and saddles relaxed again with 263 atoms): 2.1 h on 16 vCPUs (AMD EPYC)."]}}